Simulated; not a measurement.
{"material": "amorphous Ti₂Y₂O₇ on Ge₇Sn", "family": "amorphous insulators on silicon, germanium and other cubic channels", "design": {"channel": "Ge7Sn", "host": "Y", "guest": "Ti", "share": 0.5, "nitrogen": 0}, "what": "one periodic stack of amorphous Ti₂Y₂O₇ and Ge₇Sn(001), with two interfaces", "formula": "Sn12Ti24Y24Ge76O100", "method": "A stack is periodic, with two abrupt interfaces on Ge₇Sn(001), and has no native oxide, interlayer, hydrogen or fixed charge. The insulator has just enough extra anions to take the electrons of the faces' cut bonds. The channel is an unstrained, ordered cell of eight atoms, and not a random alloy. The insulator was melted and quenched between the faces by the learned potential PET-MAD, with every mass set to 25 u, under restraints that keep the channel whole, its back bonds free of anions, the anions apart and the film unpolarised. Then r²SCAN relaxed it for up to about eight steps at one k-point, with the channel's inner planes held, and lined up the two sides by the potentials at their atoms. The insulator's edges are medians over 6 cells of the glass alone, which PET-MAD quenched and r²SCAN relaxed. They are from PBE0 with 1/ε∞ of exact exchange, in one snapshot of PET-MAD's zero-point and 300 K vibrations. The channel's edges are HSE06's at r²SCAN's lattice, with the valence edge raised as spin–orbit coupling raises r²SCAN's. The code is our DFT code, but for the channel's lattice and spin–orbit shift and the glass's ε∞, which are VASP's.", "check_against_measurements": {"summary": "This method failed its check, against internal photoemission from one group on 12 channels and photoemission from seven groups on silicon. Between channels, a change in the insulator's conduction edge over the channel's valence edge was 0.68 eV off (root mean square), where 0.5 was allowed and predicting no change gives 0.70. A change of insulator was 0.69 eV off for electrons, against 0.64, and 0.87 for holes, against 0.92. Without silica, both were about twice as far off as predicting no change. Against internal photoemission, the conduction edges of insulators other than silica lay 0.5 eV too low on silicon, on average, and 0.5 eV too high on germanium. Barriers for holes were 0.7 eV too high on average, and Al₂O₃'s and HfO₂'s on silicon 0.9 to 2.3 eV too high. Nine of the alloy channels weren't compared, SiGe among them. The channel's gap, which the barrier for electrons subtracts, is unchecked, as are the density, the permittivity and the bonds.", "properties": {}}, "caveats": ["The potential feels no long-range field, and it sets where the ions near the interface end up, and so the interface's dipole. Melting eight pairs again in r²SCAN moved their mean barriers by up to 0.7 eV, and the standard errors leave that out.", "A stack has a gap if r²SCAN gives it over 0.3 eV at its one k-point. The others are averaged in, and the mean is unsound if they are the majority.", "By our own rule, a cell is partly crystallised if its cations' strongest Bragg peak is over half a perfect crystal's. Glassy ones have 0.15 to 0.4 of it, and some lie between.", "The hybrid's gaps of these glasses can miss those of real films by about 2 eV either way. Silica's is 9.9 eV against a measured 8.9 (Afanas'ev and Stesmans, 2000)."], "caution": "Some of these results are doubtful; see the notes after them.", "this_stack": {"electron_barrier_ev": 1.987, "hole_barrier_ev": 3.215, "r2scan_gap_at_one_k_point_ev": 0.634}, "mean_of_all_stacks": {"electron_barrier_ev": 2.305, "hole_barrier_ev": 2.897, "percent_with_a_gap": 90.0}, "partly_crystallised": false, "strongest_bragg_peak_of_the_cations": 0.296, "mean_atom_of_the_channel_faces": {"bonds_to_insulator_anions": 2.062, "bonds_to_insulator_cations": 0.0, "bonds_along_the_face": 0.0, "share_with_under_four_bonds": 0.0}, "largest_force_left_ev_angstrom": 0.101, "quench_ps": 14.1, "structure_from_learned_potential": {"lattice_angstrom": [[11.592, 0.0, 0.0], [0.0, 11.592, 0.0], [0.0, 0.0, 31.988]], "sites_fractional": [["Ge", 0.9846, 0.9677, 0.4655], ["Ge", 0.2487, 0.2648, 0.4489], ["Ge", 0.9839, 0.4747, 0.4497], ["Ge", 0.2803, 0.8122, 0.4598], ["Ge", 0.5059, 0.9912, 0.4535], ["Ge", 0.7625, 0.2898, 0.4608], ["Ge", 0.4605, 0.4625, 0.4622], ["Ge", 0.7685, 0.7738, 0.4569], ["Ge", 0.1191, 0.3736, 0.4039], ["Sn", 0.3819, 0.1275, 0.4074], ["Ge", 0.1266, 0.8852, 0.4111], ["Sn", 0.3671, 0.632, 0.4175], ["Ge", 0.6188, 0.3808, 0.4125], ["Sn", 0.8746, 0.1252, 0.418], ["Ge", 0.6313, 0.8736, 0.4091], ["Sn", 0.8754, 0.6313, 0.4079], ["Ge", 0.9978, 0.245, 0.3631], ["Ge", 0.2458, 0.001, 0.3625], ["Ge", 0.0106, 0.7578, 0.3632], ["Ge", 0.247, 0.5027, 0.3641], ["Ge", 0.5094, 0.2584, 0.3624], ["Ge", 0.7494, 0.0008, 0.3649], ["Ge", 0.5032, 0.7498, 0.3656], ["Ge", 0.7423, 0.499, 0.3637], ["Ge", 0.125, 0.125, 0.3186], ["Ge", 0.375, 0.375, 0.3186], ["Ge", 0.125, 0.625, 0.3186], ["Ge", 0.375, 0.875, 0.3186], ["Ge", 0.625, 0.125, 0.3186], ["Ge", 0.875, 0.375, 0.3186], ["Ge", 0.625, 0.625, 0.3186], ["Ge", 0.875, 0.875, 0.3186], ["Ge", 0.0041, 0.9959, 0.2748], ["Ge", 0.2459, 0.2541, 0.2748], ["Ge", 0.0041, 0.4959, 0.2748], ["Ge", 0.2459, 0.7541, 0.2748], ["Ge", 0.5041, 0.9959, 0.2748], ["Ge", 0.7459, 0.2541, 0.2748], ["Ge", 0.5041, 0.4959, 0.2748], ["Ge", 0.7459, 0.7541, 0.2748], ["Ge", 0.125, 0.375, 0.228], ["Sn", 0.375, 0.125, 0.228], ["Ge", 0.125, 0.875, 0.228], ["Sn", 0.375, 0.625, 0.228], ["Ge", 0.625, 0.375, 0.228], ["Sn", 0.875, 0.125, 0.228], ["Ge", 0.625, 0.875, 0.228], ["Sn", 0.875, 0.625, 0.228], ["Ge", 0.0041, 0.2541, 0.1812], ["Ge", 0.2459, 0.9959, 0.1812], ["Ge", 0.0041, 0.7541, 0.1812], ["Ge", 0.2459, 0.4959, 0.1812], ["Ge", 0.5041, 0.2541, 0.1812], ["Ge", 0.7459, 0.9959, 0.1812], ["Ge", 0.5041, 0.7541, 0.1812], ["Ge", 0.7459, 0.4959, 0.1812], ["Ge", 0.125, 0.125, 0.1374], ["Ge", 0.375, 0.375, 0.1374], ["Ge", 0.125, 0.625, 0.1374], ["Ge", 0.375, 0.875, 0.1374], ["Ge", 0.625, 0.125, 0.1374], ["Ge", 0.875, 0.375, 0.1374], ["Ge", 0.625, 0.625, 0.1374], ["Ge", 0.875, 0.875, 0.1374], ["Ge", 0.0039, 0.0008, 0.0907], ["Ge", 0.2488, 0.2461, 0.094], ["Ge", 0.0146, 0.4895, 0.0951], ["Ge", 0.2434, 0.757, 0.0902], ["Ge", 0.5077, 0.9936, 0.0921], ["Ge", 0.7401, 0.2555, 0.092], ["Ge", 0.5001, 0.5046, 0.0898], ["Ge", 0.7551, 0.7447, 0.0955], ["Ge", 0.1307, 0.367, 0.048], ["Sn", 0.3732, 0.1201, 0.0441], ["Ge", 0.1402, 0.897, 0.0422], ["Sn", 0.3629, 0.6248, 0.0383], ["Ge", 0.6251, 0.3814, 0.0445], ["Sn", 0.8671, 0.1281, 0.0427], ["Ge", 0.6369, 0.8628, 0.0504], ["Sn", 0.8995, 0.6289, 0.0499], ["Ge", 0.9772, 0.287, 0.9997], ["Ge", 0.3028, 0.9768, 0.9792], ["Ge", 0.006, 0.7764, 0.9998], ["Ge", 0.2578, 0.4547, 0.994], ["Ge", 0.486, 0.2761, 0.9978], ["Ge", 0.7697, 0.9577, 0.9999], ["Ge", 0.4978, 0.7785, 0.9994], ["Ge", 0.7752, 0.494, 0.0036], ["O", 0.878, 0.3883, 0.4777], ["O", 0.9788, 0.3278, 0.8836], ["O", 0.81, 0.3016, 0.6315], ["Ti", 0.7862, 0.5843, 0.8572], ["Y", 0.1837, 0.513, 0.6346], ["O", 0.0053, 0.477, 0.7613], ["O", 0.9712, 0.1236, 0.6242], ["O", 0.0395, 0.222, 0.7903], ["O", 0.2078, 0.5086, 0.5646], ["O", 0.655, 0.2176, 0.72], ["Ti", 0.7736, 0.0132, 0.8429], ["O", 0.1684, 0.6554, 0.8029], ["Y", 0.9705, 0.659, 0.7894], ["O", 0.5466, 0.1417, 0.6511], ["Y", 0.6277, 0.6015, 0.5448], ["O", 0.6085, 0.7109, 0.7531], ["Ti", 0.0109, 0.3877, 0.8069], ["O", 0.4691, 0.8415, 0.6448], ["O", 0.813, 0.6375, 0.6558], ["O", 0.9776, 0.8888, 0.687], ["O", 0.445, 0.1043, 0.8622], ["O", 0.9278, 0.5149, 0.8391], ["O", 0.3482, 0.0729, 0.9385], ["O", 0.3419, 0.3622, 0.4799], ["O", 0.5411, 0.7407, 0.947], ["Y", 0.1275, 0.019, 0.6422], ["O", 0.4034, 0.6608, 0.724], ["O", 0.4668, 0.6849, 0.8222], ["Y", 0.8449, 0.0024, 0.7168], ["O", 0.8661, 0.8752, 0.4808], ["O", 0.8035, 0.7004, 0.8194], ["O", 0.2403, 0.872, 0.9435], ["O", 0.8582, 0.6347, 0.9033], ["O", 0.486, 0.242, 0.5581], ["O", 0.9188, 0.2008, 0.7113], ["Y", 0.543, 0.0549, 0.9259], ["O", 0.3683, 0.5963, 0.6306], ["Ti", 0.2697, 0.2493, 0.6766], ["O", 0.4652, 0.875, 0.8807], ["O", 0.9589, 0.482, 0.5607], ["O", 0.4493, 0.9216, 0.9852], ["O", 0.7582, 0.8829, 0.8684], ["O", 0.0867, 0.6904, 0.7264], ["O", 0.1138, 0.1934, 0.6748], ["O", 0.165, 0.3975, 0.8217], ["O", 0.3055, 0.1097, 0.6543], ["Y", 0.041, 0.043, 0.8136], ["O", 0.5982, 0.3751, 0.6537], ["Ti", 0.2465, 0.6244, 0.7441], ["O", 0.5347, 0.0231, 0.5736], ["O", 0.758, 0.0782, 0.6631], ["O", 0.0329, 0.9068, 0.5986], ["Y", 0.8918, 0.0262, 0.5727], ["Ti", 0.5781, 0.4297, 0.8443], ["O", 0.7227, 0.6027, 0.9722], ["Ti", 0.1464, 0.8541, 0.5575], ["O", 0.8457, 0.6699, 0.7358], ["O", 0.2434, 0.2372, 0.558], ["O", 0.5662, 0.213, 0.9577], ["Y", 0.0029, 0.5095, 0.9194], ["Ti", 0.5518, 0.1306, 0.8253], ["O", 0.0457, 0.8479, 0.7873], ["Ti", 0.0218, 0.1841, 0.9005], ["O", 0.3792, 0.3718, 0.9759], ["Ti", 0.5056, 0.1546, 0.7203], ["Ti", 0.1885, 0.7304, 0.9144], ["O", 0.2265, 0.9766, 0.8131], ["O", 0.6276, 0.9952, 0.8095], ["O", 0.0722, 0.0328, 0.741], ["Y", 0.3932, 0.854, 0.7073], ["O", 0.4672, 0.1822, 0.7775], ["Ti", 0.0984, 0.8501, 0.7214], ["Y", 0.7362, 0.7567, 0.9328], ["O", 0.2002, 0.808, 0.5058], ["O", 0.9856, 0.2056, 0.547], ["O", 0.6754, 0.1259, 0.8705], ["O", 0.1606, 0.4624, 0.9528], ["O", 0.4922, 0.0038, 0.7206], ["Ti", 0.678, 0.2185, 0.6597], ["O", 0.239, 0.5146, 0.7035], ["Y", 0.7934, 0.2825, 0.8622], ["Ti", 0.0714, 0.1875, 0.7349], ["O", 0.0414, 0.7198, 0.5581], ["O", 0.788, 0.8831, 0.5981], ["O", 0.0361, 0.9917, 0.5179], ["Y", 0.7113, 0.3804, 0.7565], ["Y", 0.2881, 0.991, 0.8796], ["O", 0.0647, 0.7051, 0.955], ["O", 0.3973, 0.902, 0.477], ["Ti", 0.7221, 0.7024, 0.7035], ["O", 0.0767, 0.5425, 0.4856], ["O", 0.3075, 0.3544, 0.636], ["Y", 0.8369, 0.3356, 0.5609], ["O", 0.3328, 0.5317, 0.7804], ["Ti", 0.1268, 0.1472, 0.5362], ["O", 0.2612, 0.804, 0.755], ["Ti", 0.0711, 0.5668, 0.5423], ["Y", 0.93, 0.7566, 0.6178], ["Y", 0.2685, 0.5412, 0.847], ["O", 0.1243, 0.6101, 0.8852], ["O", 0.6349, 0.6806, 0.8767], ["O", 0.8547, 0.0049, 0.7919], ["O", 0.6102, 0.5929, 0.6745], ["O", 0.0274, 0.3931, 0.6558], ["Y", 0.6375, 0.7931, 0.8172], ["O", 0.5872, 0.0701, 0.49], ["O", 0.1857, 0.8228, 0.8677], ["Ti", 0.6034, 0.1411, 0.5424], ["O", 0.4091, 0.2811, 0.7067], ["Ti", 0.4023, 0.7376, 0.608], ["O", 0.6212, 0.292, 0.8213], ["O", 0.721, 0.4921, 0.5893], ["O", 0.7033, 0.2801, 0.5113], ["O", 0.5105, 0.7183, 0.5704], ["Ti", 0.1921, 0.8225, 0.8071], ["O", 0.7923, 0.4414, 0.6991], ["O", 0.2644, 0.8018, 0.589], ["O", 0.2114, 0.8878, 0.6842], ["O", 0.3371, 0.6607, 0.9029], ["O", 0.8915, 0.4042, 0.9743], ["O", 0.9051, 0.1067, 0.869], ["O", 0.8747, 0.848, 0.9793], ["O", 0.5174, 0.4532, 0.7472], ["Ti", 0.9525, 0.2538, 0.6569], ["O", 0.7056, 0.6928, 0.4961], ["O", 0.4233, 0.4187, 0.8437], ["O", 0.2138, 0.2643, 0.7365], ["O", 0.7219, 0.8548, 0.6923], ["O", 0.6438, 0.5246, 0.8062], ["O", 0.0512, 0.6343, 0.6437], ["Ti", 0.4803, 0.7277, 0.8921], ["O", 0.8452, 0.3285, 0.8015], ["O", 0.6902, 0.9534, 0.9527], ["Ti", 0.497, 0.6035, 0.7714], ["Y", 0.4497, 0.4806, 0.6803], ["O", 0.1616, 0.1764, 0.4809], ["Y", 0.3766, 0.112, 0.5911], ["O", 0.4953, 0.4913, 0.5155], ["O", 0.2044, 0.0243, 0.5719], ["Y", 0.6385, 0.9511, 0.6305], ["Y", 0.9588, 0.5474, 0.6946], ["O", 0.7377, 0.14, 0.5726], ["O", 0.704, 0.4419, 0.8809], ["Y", 0.348, 0.3414, 0.776], ["Ti", 0.7133, 0.4876, 0.6489], ["O", 0.1366, 0.1113, 0.8753], ["Y", 0.3535, 0.3856, 0.5531], ["O", 0.029, 0.2006, 0.957]]}, "structure_after_r2scan": {"lattice_angstrom": [[11.592, 0.0, 0.0], [0.0, 11.592, 0.0], [0.0, 0.0, 31.988]], "sites_fractional": [["Ge", 0.9827, 0.9654, 0.4634], ["Ge", 0.248, 0.2633, 0.4461], ["Ge", 0.9833, 0.473, 0.4489], ["Ge", 0.2777, 0.8093, 0.4584], ["Ge", 0.5026, 0.9886, 0.4527], ["Ge", 0.7601, 0.292, 0.4597], ["Ge", 0.4596, 0.4602, 0.4602], ["Ge", 0.7667, 0.7718, 0.4558], ["Ge", 0.1175, 0.373, 0.4029], ["Sn", 0.3825, 0.1258, 0.4066], ["Ge", 0.1265, 0.8839, 0.4106], ["Sn", 0.3668, 0.6308, 0.417], ["Ge", 0.6177, 0.3797, 0.4113], ["Sn", 0.8731, 0.1262, 0.4187], ["Ge", 0.6299, 0.8727, 0.4089], ["Sn", 0.8759, 0.6302, 0.408], ["Ge", 0.9964, 0.2438, 0.3623], ["Ge", 0.2445, 0.0001, 0.3618], ["Ge", 0.0102, 0.7567, 0.3625], ["Ge", 0.2462, 0.5022, 0.3632], ["Ge", 0.5089, 0.2571, 0.3613], ["Ge", 0.749, 0.0006, 0.3645], ["Ge", 0.5031, 0.7493, 0.3646], ["Ge", 0.7421, 0.4998, 0.363], ["Ge", 0.125, 0.125, 0.3186], ["Ge", 0.375, 0.375, 0.3186], ["Ge", 0.125, 0.625, 0.3186], ["Ge", 0.375, 0.875, 0.3186], ["Ge", 0.625, 0.125, 0.3186], ["Ge", 0.875, 0.375, 0.3186], ["Ge", 0.625, 0.625, 0.3186], ["Ge", 0.875, 0.875, 0.3186], ["Ge", 0.0041, 0.9959, 0.2748], ["Ge", 0.2459, 0.2541, 0.2748], ["Ge", 0.0041, 0.4959, 0.2748], ["Ge", 0.2459, 0.7541, 0.2748], ["Ge", 0.5041, 0.9959, 0.2748], ["Ge", 0.7459, 0.2541, 0.2748], ["Ge", 0.5041, 0.4959, 0.2748], ["Ge", 0.7459, 0.7541, 0.2748], ["Ge", 0.125, 0.375, 0.228], ["Sn", 0.375, 0.125, 0.228], ["Ge", 0.125, 0.875, 0.228], ["Sn", 0.375, 0.625, 0.228], ["Ge", 0.625, 0.375, 0.228], ["Sn", 0.875, 0.125, 0.228], ["Ge", 0.625, 0.875, 0.228], ["Sn", 0.875, 0.625, 0.228], ["Ge", 0.0041, 0.2541, 0.1812], ["Ge", 0.2459, 0.9959, 0.1812], ["Ge", 0.0041, 0.7541, 0.1812], ["Ge", 0.2459, 0.4959, 0.1812], ["Ge", 0.5041, 0.2541, 0.1812], ["Ge", 0.7459, 0.9959, 0.1812], ["Ge", 0.5041, 0.7541, 0.1812], ["Ge", 0.7459, 0.4959, 0.1812], ["Ge", 0.125, 0.125, 0.1374], ["Ge", 0.375, 0.375, 0.1374], ["Ge", 0.125, 0.625, 0.1374], ["Ge", 0.375, 0.875, 0.1374], ["Ge", 0.625, 0.125, 0.1374], ["Ge", 0.875, 0.375, 0.1374], ["Ge", 0.625, 0.625, 0.1374], ["Ge", 0.875, 0.875, 0.1374], ["Ge", 0.0062, 0.9985, 0.0908], ["Ge", 0.2501, 0.243, 0.0938], ["Ge", 0.0158, 0.4885, 0.0956], ["Ge", 0.2419, 0.7553, 0.0906], ["Ge", 0.5067, 0.9941, 0.0923], ["Ge", 0.7398, 0.254, 0.0926], ["Ge", 0.5008, 0.5028, 0.0904], ["Ge", 0.7555, 0.7439, 0.096], ["Ge", 0.1306, 0.3643, 0.0486], ["Sn", 0.3759, 0.1206, 0.0428], ["Ge", 0.1398, 0.8934, 0.042], ["Sn", 0.3617, 0.6219, 0.0387], ["Ge", 0.6258, 0.3802, 0.0451], ["Sn", 0.8666, 0.1256, 0.0434], ["Ge", 0.6358, 0.8615, 0.0512], ["Sn", 0.8978, 0.6251, 0.0507], ["Ge", 0.9765, 0.2843, 0.001], ["Ge", 0.3013, 0.9764, 0.9818], ["Ge", 0.003, 0.7716, 0.0018], ["Ge", 0.2577, 0.4511, 0.9951], ["Ge", 0.4886, 0.2753, 0.9989], ["Ge", 0.7674, 0.9548, 0.0011], ["Ge", 0.4973, 0.7748, 0.0012], ["Ge", 0.7755, 0.4931, 0.005], ["O", 0.8764, 0.3886, 0.4774], ["O", 0.9756, 0.3286, 0.8847], ["O", 0.8125, 0.3018, 0.6311], ["Ti", 0.7869, 0.5845, 0.858], ["Y", 0.1823, 0.5168, 0.6343], ["O", 0.0036, 0.4806, 0.7614], ["O", 0.9725, 0.1231, 0.6225], ["O", 0.0384, 0.2249, 0.7895], ["O", 0.2078, 0.5098, 0.5646], ["O", 0.6565, 0.2222, 0.7223], ["Ti", 0.7695, 0.0148, 0.8433], ["O", 0.1673, 0.6588, 0.8033], ["Y", 0.9686, 0.6622, 0.7899], ["O", 0.5516, 0.1464, 0.6546], ["Y", 0.6244, 0.5996, 0.5432], ["O", 0.6068, 0.7132, 0.7539], ["Ti", 0.0089, 0.3901, 0.8066], ["O", 0.4687, 0.8446, 0.6439], ["O", 0.8108, 0.6404, 0.6564], ["O", 0.9782, 0.8907, 0.6866], ["O", 0.4419, 0.1029, 0.8624], ["O", 0.9273, 0.5164, 0.8392], ["O", 0.3494, 0.0692, 0.9399], ["O", 0.3389, 0.3622, 0.4776], ["O", 0.5411, 0.7345, 0.949], ["Y", 0.1276, 0.0169, 0.6394], ["O", 0.4015, 0.6641, 0.725], ["O", 0.4653, 0.6854, 0.8228], ["Y", 0.8487, 0.0055, 0.7175], ["O", 0.8646, 0.8742, 0.4791], ["O", 0.8016, 0.7013, 0.8203], ["O", 0.2354, 0.8742, 0.9449], ["O", 0.8587, 0.6362, 0.9037], ["O", 0.4821, 0.2416, 0.5561], ["O", 0.9205, 0.2057, 0.7101], ["Y", 0.5413, 0.0537, 0.9262], ["O", 0.3628, 0.605, 0.6331], ["Ti", 0.2706, 0.248, 0.6747], ["O", 0.4665, 0.8752, 0.8834], ["O", 0.9606, 0.4782, 0.562], ["O", 0.4448, 0.9136, 0.9861], ["O", 0.7554, 0.885, 0.8694], ["O", 0.0839, 0.6938, 0.7272], ["O", 0.1154, 0.1896, 0.674], ["O", 0.1626, 0.4004, 0.8216], ["O", 0.3065, 0.1118, 0.6494], ["Y", 0.0376, 0.0468, 0.814], ["O", 0.598, 0.3789, 0.6548], ["Ti", 0.2439, 0.6283, 0.7446], ["O", 0.5379, 0.0276, 0.5751], ["O", 0.7604, 0.0825, 0.6647], ["O", 0.0297, 0.9049, 0.5971], ["Y", 0.8907, 0.0263, 0.571], ["Ti", 0.5755, 0.431, 0.8445], ["O", 0.7221, 0.5952, 0.971], ["Ti", 0.1422, 0.8516, 0.5554], ["O", 0.8425, 0.6694, 0.7367], ["O", 0.2401, 0.2371, 0.5559], ["O", 0.5657, 0.2122, 0.958], ["Y", 0.0036, 0.5118, 0.9215], ["Ti", 0.5481, 0.131, 0.8254], ["O", 0.0432, 0.851, 0.7884], ["Ti", 0.0181, 0.1848, 0.9012], ["O", 0.3799, 0.3698, 0.9774], ["Ti", 0.5062, 0.1574, 0.7198], ["Ti", 0.1876, 0.733, 0.9158], ["O", 0.2239, 0.9798, 0.8141], ["O", 0.6225, 0.9943, 0.8104], ["O", 0.0655, 0.034, 0.7415], ["Y", 0.3915, 0.8554, 0.7063], ["O", 0.466, 0.1856, 0.7776], ["Ti", 0.0976, 0.8535, 0.7211], ["Y", 0.7353, 0.7543, 0.9343], ["O", 0.1986, 0.8008, 0.505], ["O", 0.9828, 0.2051, 0.5447], ["O", 0.6721, 0.128, 0.8705], ["O", 0.1608, 0.4601, 0.9538], ["O", 0.4869, 0.0066, 0.7205], ["Ti", 0.6824, 0.2246, 0.6624], ["O", 0.2365, 0.5195, 0.7041], ["Y", 0.7911, 0.2833, 0.8622], ["Ti", 0.0711, 0.1891, 0.7341], ["O", 0.0389, 0.7169, 0.5577], ["O", 0.7868, 0.8877, 0.5994], ["O", 0.0343, 0.9898, 0.5159], ["Y", 0.7096, 0.3848, 0.7569], ["Y", 0.2847, 0.9919, 0.8816], ["O", 0.0618, 0.7026, 0.9564], ["O", 0.3931, 0.9005, 0.4764], ["Ti", 0.7196, 0.7055, 0.7044], ["O", 0.0758, 0.5386, 0.4857], ["O", 0.3055, 0.3597, 0.6367], ["Y", 0.8349, 0.3339, 0.5596], ["O", 0.3308, 0.5343, 0.7809], ["Ti", 0.1233, 0.147, 0.5334], ["O", 0.259, 0.8084, 0.7552], ["Ti", 0.0704, 0.5638, 0.5418], ["Y", 0.9264, 0.7555, 0.6164], ["Y", 0.2664, 0.5433, 0.8475], ["O", 0.1234, 0.6117, 0.8863], ["O", 0.6332, 0.6812, 0.8778], ["O", 0.8512, 0.0089, 0.7925], ["O", 0.6075, 0.5971, 0.6752], ["O", 0.0298, 0.3943, 0.6564], ["Y", 0.6356, 0.7932, 0.8186], ["O", 0.5818, 0.0669, 0.4906], ["O", 0.1851, 0.8236, 0.8683], ["Ti", 0.6029, 0.1429, 0.5414], ["O", 0.408, 0.2816, 0.7062], ["Ti", 0.3987, 0.741, 0.6075], ["O", 0.619, 0.2939, 0.8218], ["O", 0.7179, 0.4947, 0.5894], ["O", 0.6994, 0.2828, 0.5101], ["O", 0.503, 0.7117, 0.5694], ["Ti", 0.1895, 0.8266, 0.8077], ["O", 0.7898, 0.4436, 0.6989], ["O", 0.2603, 0.8067, 0.5891], ["O", 0.2111, 0.8913, 0.6839], ["O", 0.3354, 0.6619, 0.9043], ["O", 0.8932, 0.4032, 0.9766], ["O", 0.9014, 0.1083, 0.8694], ["O", 0.8721, 0.8453, 0.9811], ["O", 0.5136, 0.4546, 0.7472], ["Ti", 0.9559, 0.2542, 0.6553], ["O", 0.7069, 0.6945, 0.4969], ["O", 0.4208, 0.4207, 0.8442], ["O", 0.2137, 0.2642, 0.7351], ["O", 0.7221, 0.858, 0.6938], ["O", 0.6394, 0.5259, 0.8062], ["O", 0.0487, 0.6373, 0.6444], ["Ti", 0.48, 0.7276, 0.8943], ["O", 0.8431, 0.3314, 0.8017], ["O", 0.6882, 0.9521, 0.9539], ["Ti", 0.4942, 0.6051, 0.7719], ["Y", 0.4472, 0.4837, 0.6803], ["O", 0.16, 0.1764, 0.4786], ["Y", 0.3707, 0.1075, 0.5858], ["O", 0.4939, 0.4886, 0.5135], ["O", 0.199, 0.0236, 0.5689], ["Y", 0.639, 0.957, 0.6321], ["Y", 0.957, 0.5489, 0.6948], ["O", 0.7399, 0.1438, 0.5707], ["O", 0.7029, 0.444, 0.8808], ["Y", 0.3458, 0.3437, 0.7752], ["Ti", 0.7109, 0.4936, 0.6489], ["O", 0.1328, 0.1118, 0.8757], ["Y", 0.35, 0.3848, 0.5499], ["O", 0.0231, 0.1969, 0.9577]]}, "definitions": "The barrier for holes is the channel's valence edge less the insulator's, and that for electrons is the insulator's conduction edge less the channel's. By our own rule, the glass's valence edge passes over one filled level for every 20 anions, which in oxides usually puts it 0.2 to 0.7 eV under the highest, and with nitrogen can put it further. Its conduction edge passes over up to as many empty levels that are spread over fewer than ten atoms.", "notes_on_the_results": {"caveats": ["The channel has next to no gap in this calculation, and any that the real one has would lower the barrier for electrons."]}, "run_times": ["r²SCAN and HSE06 on the channel's crystal in our DFT code (8 atoms): 55 s on 16 vCPUs (Intel Xeon).", "melt, quench and vibrations of the glass with PET-MAD, 6 runs (99 atoms): 2,020 to 2,360 s each on 4 vCPUs (AMD EPYC).", "r²SCAN relaxation of the glass in our DFT code, 6 runs (99 atoms): 101 to 805 s each on 16 vCPUs (AMD EPYC, Intel Xeon).", "levels of the glass in our DFT code, once with HSE06 and twice with dielectric-dependent PBE0, 6 runs (99 atoms): 215 to 1,195 s each on 16 vCPUs (AMD EPYC, Intel Xeon).", "melt and quench of the insulator on the channel with PET-MAD, 10 runs (236 atoms): 1,114 to 2,217 s each on 16 vCPUs (AMD EPYC).", "r²SCAN relaxation of the stack in our DFT code, 10 runs (236 atoms): 266 to 1,112 s each on 16 vCPUs (AMD EPYC, Intel Xeon)."]}